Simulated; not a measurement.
{"formula": "NiIr", "space_group": "C2/m", "property": "magnetic ground state among collinear orders", "method": {"name": "r²SCAN", "program": "dft", "known_error": "On metals of V to Ni other than oxides and halides in our tests, it told rightly whether a magnet has a net moment or is an antiferromagnet in 82 of 96, made strong magnets' net moments 14% too large on average, and gave moments to 13 of 22 that have no magnetic order. Its competing phases and elements may have used any of our builds. Put on one zero, their energies agreed within 0.13 meV per atom in nine of ten, but about one magnetic run in fifty ended in another state."}, "notes": ["The moments are spins alone, and a site's is that within a sphere whose radius is about 0.4 of its atom's shortest bond.", "The values with spin–orbit coupling rest on a further run, with no atom moved and the spins started along c. All the others leave it out.", "Plain r²SCAN's moments in the antiferromagnetic metals that we tested were about right where the measured ones are large, but 1 to 2 μB too high where those are about 2 μB or less. Plain r²SCAN also gives moments, small or large, to many metals that have no magnetic order."], "caution": "Some of these results are doubtful; see the notes after them.", "values": {"magnetic_order": "antiferromagnetic", "kind_of_order_is_decided_in_this_method": true, "net_moment_μB_per_formula_unit": 0.0, "site_moments_μB": {"Ni": [0.6, -0.6], "Ir": [0.14, -0.14]}, "with_spin_orbit": {"sizes_of_spin_moments_μB": {"Ni": 0.53, "Ir": 0.13}}, "without_it_on_the_same_k_points": {"sizes_of_spin_moments_μB": {"Ni": 0.61, "Ir": 0.15}}, "list_of_orders": [{"order": "the ground state's order (spins opposed in none of the Ni–Ni pairs at 2.57 Å, all at 2.63 Å and none at 3.59 Å)", "energy_meV_per_magnetic_atom": -10.2}, {"order": "spins opposed in half of the Ni–Ni pairs at 2.57 Å, all at 2.63 Å and all at 3.59 Å (0.4 μB on Ni)", "energy_meV_per_magnetic_atom": -4.0}, {"order": "spins opposed in all of the Ni–Ni pairs at 2.57 Å, all at 2.63 Å and none at 3.59 Å (0.5 μB on Ni)", "energy_meV_per_magnetic_atom": -3.6}, {"order": "spins opposed in half of the Ni–Ni pairs at 2.57 Å, none at 2.63 Å and none at 3.59 Å (0.5 μB on Ni)", "energy_meV_per_magnetic_atom": -3.4}, {"order": "parallel spins (0.3 μB on Ni)", "energy_meV_per_magnetic_atom": 0}]}, "structure": {"cell": {"a": 9.472, "b": 2.696, "c": 4.396, "beta": 116.8}, "sites": [["Ni", "4i", 0.1273, 0, 0.2993], ["Ir", "4i", 0.3769, 0, 0.1997]], "relaxed_in": "r²SCAN", "starting_structure": "a calculated one from the Alexandria database"}, "ground_state": {"method": "r²SCAN", "program": "dft", "energy_above_hull_meV_per_atom": 52}, "notes_on_the_results": {"notes": ["By their coarse meshes of k-points, the list's energies can be several meV off.", "The crystal lies 52 meV per atom above another structure of this formula, one from Alexandria in space group I4_1/amd.", "Spins are parallel out to 2.58 Å, and opposed in all of the Ni–Ni pairs at 2.65 Å and in none at 2.70 Å. The spins form (001) layers 1.6 to 2.3 Å apart, two up and two down. DFT often gives a metal weak moments that the real one lacks, so this one's may not be real.", "This is the lowest state found from 13 collinear starts. The list's distances and energies, per Ni, are from rougher runs with fewer k-points, on the structure relaxed from parallel spins. With the two compared states relaxed and with the full k-points, this state lies 12.2 meV per Ni below parallel spins. The list leaves out further states, from −3.3 up."]}}